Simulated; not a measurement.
{"formula": "Zr2N2S", "space_group": "P6_3/mmc", "property": "dielectric response", "method": {"name": "r²SCAN perturbation theory, at 0 K", "program": "dft", "known_error": "In our tests against measurements, in r²SCAN, electronic permittivities over 5, in transition metals' compounds, were typically 16% too high (12 crystals), and static ones from 20 to 40 were 16% off (20, mostly measured at room temperature)."}, "notes": ["In our tests on crystals that have gaps under 1.5 eV and no Pb or Bi, the electronic permittivity was up to 40% off.", "The indices and the reflectance, at normal incidence, hold well below the gap and above the vibrations, and the polarisability is by Clausius and Mossotti's relation. A single permittivity is a mean over directions, and the single index and the reflectance follow from the mean electronic permittivity. The principal indices are listed lowest first, and the birefringence is their spread.", "Tensors have x along a and y in the plane of a and b, and a Born tensor is that of the atom at its site's listed position, with a row for each direction of the field.", "The listed frequencies are harmonic, at Γ and transverse, with each degenerate set given once. Stability away from Γ wasn't calculated."], "values": {"static_permittivity": 21.7, "electronic_permittivity": 8.59, "ionic_permittivity": 13.1, "refractive_index": 2.93, "principal_refractive_indices": [2.922, 2.935, 2.935], "birefringence": 0.013, "reflectance_below_the_gap": 0.241, "electronic_polarisability_Å3_per_formula_unit": 12.5, "static_permittivity_tensor": [[20.8, 0, 0], [0, 20.8, 0], [0, 0, 23.7]], "electronic_permittivity_tensor": [[8.61, 0, 0], [0, 8.61, 0], [0, 0, 8.54]], "born_charges_e": [{"site": "Zr", "mean": 5.06, "tensor": [[5.16, 0, 0], [0, 5.16, 0], [0, 0, 4.84]]}, {"site": "N", "mean": -3.8, "tensor": [[-4.08, 0, 0], [0, -4.08, 0], [0, 0, -3.22]]}, {"site": "S", "mean": -2.52, "tensor": [[-2.16, 0, 0], [0, -2.16, 0], [0, 0, -3.24]]}], "infrared_active_frequencies_cm-1": [224, 249, 500, 537], "permittivity_that_each_adds": [3.13, 4.11, 4.97, 0.93], "other_optical_frequencies_cm-1": [71, 142, 147, 159, 210, 226, 276, 358, 498, 577, 577, 583, 586, 646], "highest_polar_longitudinal_frequency_cm-1": 694}, "structure": {"cell": {"a": 3.617, "c": 12.87}, "sites": [["Zr", "4f", "1/3", "2/3", 0.1021], ["N", "4f", "1/3", "2/3", 0.5677], ["S", "2b", 0, 0, 0.25]], "relaxed_in": "r²SCAN", "starting_structure": "a measured one from the Crystallography Open Database"}, "ground_state": {"method": "r²SCAN", "program": "dft", "energy_above_hull_meV_per_atom": 0, "magnetic_order": "none"}, "notes_on_the_results": {"notes": ["Of the 13.1 that the ions add to the mean permittivity, 4.97 comes from the vibration at 500 cm⁻¹ (kinetic energy 88% N and 11% Zr), 4.11 from that at 249 cm⁻¹ (76% S and 20% Zr) and 3.13 from that at 224 cm⁻¹ (86% S and 14% Zr). The polar vibrations' mean frequency, weighted by what each adds and taken over inverse squares, is 294 cm⁻¹.", "The lowest optical vibration's kinetic energy is 89% Zr and 11% N, and the highest one's 87% N and 13% Zr.", "The structure's symmetry forbids piezoelectricity.", "The remaining notes are on the crystal's structure and ground state.", "At its size, the gap in r²SCAN is typically 20 to 40% too narrow, by our tests, and can be under half the real one."]}, "run_times": {"this_property": ["r²SCAN DFPT Γ-point phonons, permittivity and Born charges with their ground state (10 atoms, 192 k-points, 256-point k-mesh for the field's response in a reduced basis): 70 s on 16 vCPUs (AMD EPYC)."]}}